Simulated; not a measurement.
{"formula": "Na6CuF12", "space_group": "R-3", "property": "magnetic ground state among collinear orders", "method": {"name": "r²SCAN", "program": "dft", "known_error": "On insulators without a U in our tests, it told rightly whether a magnet has a net moment or is an antiferromagnet in 124 of 135, missed measured ordered moments by 0.4 μB on average, and gave an order to 9 of 22 that really have none. Its competing phases and elements may have used any of our builds. Put on one zero, their energies agreed within 0.13 meV per atom in nine of ten, but about one magnetic run in fifty ended in another state."}, "notes": ["The moments are spins alone, and a site's is that within a sphere whose radius is about 0.4 of its atom's shortest bond.", "A label such as F1 counts that element's sites, in the structure's order."], "caution": "Some of these results are doubtful; see the notes after them.", "values": {"magnetic_order": "ferromagnetic", "kind_of_order_is_decided_in_this_method": false, "net_moment_μB_per_formula_unit": 5.0, "magnetisation_T": 0.24, "site_moments_μB": {"Cu": 1.22, "F1": 0.13, "F2": 0.49}, "list_of_orders": [{"order": "spins opposed in all of the Cu–Cu pairs at 6.36 Å, with other directions of the spins on F (a net 3.0 μB per formula unit)", "energy_meV_per_magnetic_atom": -0.2}, {"order": "parallel spins (a net 5.0 μB per formula unit)", "energy_meV_per_magnetic_atom": 0}, {"order": "spins opposed in 2/3 of the Cu–Cu pairs at 6.36 Å, with other directions of the spins on F (a net 3.0 μB per formula unit)", "energy_meV_per_magnetic_atom": 0.3}, {"order": "spins opposed in 1/3 of the Cu–Cu pairs at 6.36 Å, with other directions of the spins on F (a net 3.0 μB per formula unit)", "energy_meV_per_magnetic_atom": 0.9}]}, "structure": {"cell": {"a": 9.657, "c": 9.153}, "sites": [["Na", "18f", 0.0563, 0.4745, 0.3252], ["Cu", "3a", 0, 0, 0], ["F", "18f", 0.042, 0.1823, 0.8889], ["F", "18f", 0.0802, 0.2501, 0.3943]], "relaxed_in": "r²SCAN", "starting_structure": "a calculated one from the Alexandria database"}, "ground_state": {"method": "r²SCAN", "program": "dft", "energy_above_hull_meV_per_atom": 31}, "notes_on_the_results": {"notes": ["By their coarse meshes of k-points, the list's energies can be several meV off.", "The magnetic order is undecided, since the lowest states are too close to rank with confidence. One of them has a net moment of 3.0 μB per formula unit, and the values are for another.", "No state is clearly lower than this one, of those found from 24 collinear starts. The list's distances and energies, per Cu, are from rougher runs with fewer k-points, on one structure close to the final one. With the full k-points, the best other state lies 0.2 meV per Cu lower. That is so slight that parallel spins are shown by convention. The gap depends on the order: in r²SCAN and on the same k-points, another state, with a net moment of 3.0 μB per formula unit, has a gap that is 0.12 eV wider. In the list, each spin on F was started as it lies to its nearest metal spin in this state, unless it has other directions. With the full k-points, but no atom moved, the lowest start with other directions of those spins lies 0.2 meV per Cu below this state. The list leaves out further states, from +2.9 up.", "Without a U, the gap in r²SCAN of a compound with moments on an open d shell can be several times too narrow."]}}